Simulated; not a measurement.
{"formula": "Na4P2Se6", "space_group": "Cmce", "property": "Bader charges", "method": {"name": "r²SCAN+rVV10, with Bader's analysis of the density", "program": "our DFT code", "known_error": "In our tests on over 100 crystals, our DFT code's and VASP's mean charges of an element differed by 0.01 e in the median, and by about 0.3 e at most, in perchlorates, where our DFT code's match a calculation with all the electrons."}, "notes": ["A Bader charge is not an oxidation state: in a salt it's usually smaller, and in an alloy it also counts how the atoms share the space.", "Our own script averages the atoms' charges, and gives any maximum of the density on a bond between two like atoms of a non-metal or metalloid to those atoms.", "The remaining notes are on the crystal's structure and ground state.", "The gap in r²SCAN+rVV10 is typically 20 to 30% too narrow, by our tests."], "values": {"mean_charges_e": {"Na": 0.87, "P": 0.37, "Se": -0.7}, "mean_basin_volumes_Å3": {"Na": 10.4, "P": 14.7, "Se": 39.3}}, "structure": {"cell": {"a": 11.705, "b": 13.168, "c": 7.952}, "sites": [["Na", "8e", 0.25, 0.0277, 0.25], ["Na", "8f", 0, 0.1849, 0.6541], ["P", "8f", 0, 0.0792, 0.0528], ["Se", "8f", 0, 0.0548, 0.3255], ["Se", "16g", 0.1549, 0.1551, 0.964]], "relaxed_in": "r²SCAN+rVV10", "starting_structure": "a calculated one from the Materials Project"}, "ground_state": {"method": "r²SCAN+rVV10", "program": "our DFT code", "energy_above_hull_meV_per_atom": 0, "magnetic_order": "none"}, "run_times": {"this_property": ["Our DFT code, r²SCAN+rVV10 single point with Bader charges (24 atoms, 105 k-points): 23 s on 16 vCPUs (AMD EPYC)."]}}